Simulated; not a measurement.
{"formula": "Y6CoSe5", "space_group": "C2/m", "property": "Bader charges", "method": {"name": "r²SCAN, with Bader's analysis of the density", "program": "our DFT code", "known_error": "In our tests on over 100 crystals, our DFT code's and VASP's mean charges of an element differed by 0.01 e in the median, and by about 0.3 e at most, in perchlorates, where our DFT code's match a calculation with all the electrons."}, "notes": ["A Bader charge is not an oxidation state: in a salt it's usually smaller, and in an alloy it also counts how the atoms share the space.", "Our own script averages the atoms' charges, and gives any maximum of the density on a bond between two like atoms of a non-metal or metalloid to those atoms.", "The remaining notes are on the crystal's structure and ground state.", "r²SCAN can give a metal moments that are too large, or that the real one lacks, and can choose the wrong order."], "caution": "Some of these results are doubtful; see the notes after them.", "values": {"mean_charges_e": null}, "structure": {"cell": {"a": 7.102, "b": 12.297, "c": 7.065, "beta": 109.34}, "sites": [["Y", "4i", 0.2243, 0, 0.7694], ["Y", "8j", 0.2293, 0.1527, 0.2311], ["Co", "2a", 0, 0, 0], ["Se", "2d", 0, 0.5, 0.5], ["Se", "4g", 0, 0.3347, 0], ["Se", "4h", 0, 0.1758, 0.5]], "relaxed_in": "r²SCAN", "starting_structure": "a calculated one from the Alexandria database"}, "ground_state": {"method": "r²SCAN", "program": "our DFT code", "energy_above_hull_meV_per_atom": 0, "magnetic_order": "ferrimagnetic"}, "notes_on_the_results": {"notes": ["A run for this analysis departs from the ground state's: a moment differs by 0.80 μB. So one of the two isn't converged, or they are in different states. For that reason its figures, which follow, don't count as the crystal's values.", "Bader charges, in e, as each element's mean: Y +1.69, Co −2.61 and Se −1.50.", "The atoms' regions have mean volumes, in Å³, of: Y 16.3, Co 30.9 and Se 32.4."]}, "run_times": {"this_property": ["Our DFT code, r²SCAN single point with Bader charges, 2 runs (12 atoms, 384 k-points, spin-polarised): 3.6 to 4.3 min each on 16 vCPUs (AMD EPYC)."]}}